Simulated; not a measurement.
{"formula": "MnRuAl2", "space_group": "P4/mmm", "property": "plasma frequency and Fermi velocity", "method": {"name": "r²SCAN", "program": "The DFT code and BoltzTraP2 26.3.1", "known_error": "In our tests on 28 metals, its plasma frequencies missed the measured ones by 13% in the median and were mostly too high, most of all in the magnets Fe and FeSn, at 1.7 and 2.6 times the measured."}, "notes": ["BoltzTraP2 interpolated the bands from 312 irreducible k-points. The sums over the Fermi surface are at 300 K, without spin–orbit coupling, averaged over magnetic domains. The plasma frequency is Drude's, unscreened. All electrons are taken to have one mean free path λ, which isn't calculated. Correlations that make electrons heavier are left out.", "These are the figures of the magnetic order that is given, and can change much with that order.", "The remaining notes are on the crystal's structure and ground state.", "r²SCAN can give a metal moments that are too large, or that the real one lacks, and can choose the wrong order."], "caution": "The crystal's structure or ground state is in some doubt; see the notes after the results.", "structure": {"cell": {"a": 3.09, "c": 5.725}, "sites": [["Mn", "1a", 0, 0, 0], ["Ru", "1b", 0, 0, 0.5], ["Al", "2h", 0.5, 0.5, 0.261]], "relaxed_in": "r²SCAN", "starting_structure": "a calculated one from the Alexandria database"}, "values": {"plasma_frequency_eV": 3.21, "rms_fermi_velocity_1e5_m_per_s": 4.84, "resistivity_times_mean_free_path_1e-16_ohm_m2": 24.2, "lowest_plasma_frequency_eV": 3.05, "highest_plasma_frequency_eV": 3.29, "resistivity_times_mean_free_path_along_best_axis_1e-16_ohm_m2": 21.5, "resistivity_times_mean_free_path_along_worst_axis_1e-16_ohm_m2": 32.4}, "ground_state": {"method": "r²SCAN", "program": "dft", "energy_above_hull_meV_per_atom": 8, "magnetic_order": "antiferromagnetic"}, "notes_on_the_results": {"notes": ["The plasma frequency is 3.29 eV in the ab plane and 3.05 along c, with a root mean square of 3.21. On their own k-mesh, these sums have 0.23 states per eV and atom at the Fermi level.", "The resistivity times λ is 21.5 × 10⁻¹⁶ Ω m² in the ab plane and 32.4 along c, with a harmonic mean of 24.2.", "The remaining notes are on the crystal's structure and ground state.", "In its magnetic order, a distortion strains the crystal by up to 0.5%, which is averaged out in the structure that is given."]}, "run_times": {"this_property": ["r²SCAN single point with band energies, 3 runs (8 atoms, 792 k-points, spin-polarised): from 14 s (bands at 312 k-points) to 21 s (bands at 320 k-points) on 16 vCPUs (AMD EPYC), summing to 50 s.", "BoltzTraP2, band interpolation and Boltzmann transport, 2 runs (8 atoms, 8 bands): 5 s (120 irreducible k-points) and 6 s (312 irreducible k-points) on 4 vCPUs (Intel Xeon).", "Together these used 14 vCPU-minutes."]}}